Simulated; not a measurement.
{"formula": "CsCaCl3", "space_group": "Pm-3m", "property": "relaxed structure and ground state", "method": {"name": "r²SCAN-L", "program": "VASP 6.6.1", "in_general": "The crystal is relaxed with density functional theory in VASP, a plane-wave PAW code, using r²SCAN-L, a meta-GGA functional that takes the density's Laplacian in place of the orbitals' kinetic energy, with spin. DFT starts from a learned potential's guess (PET-MAD or PET-OMat) where that lies near the starting structure, and from the starting structure too where the guess goes far. A few collinear magnetic orders are tried wherever a moment survives, and the relaxation keeps the starting symmetry unless such an order lowers it. All this is at 0 K, for perfectly ordered crystals, without zero-point energy, spin–orbit coupling, a Hubbard U or long-range dispersion forces. VASP gives the energies, forces and stresses, and our own optimiser moves the atoms and the cell, with the stress corrected for the finite cutoff. With moments it converges badly in VASP at these settings. In our tests on 16 small magnets a tenth of its runs failed, and only four crystals had a result after four or more hours on 16 CPUs. Four elements that it doesn't take here converged in it to energies that seem too low by over 0.1 eV per atom, and a compound could do the same.", "caveats": ["In our tests this functional took one or more elements, which it isn't run on, to energies that seem too low by over 0.1 eV per atom. A compound could do the same."]}, "values": {"volume_Å3_per_atom": 31.11, "density_g_per_cm3": 2.98, "formation_energy_eV_per_atom": -2.54, "band_gap_eV": 5.85, "least_direct_gap_eV": 6.07, "magnetic_order": "none"}, "structure": {"cell": {"a": 5.378}, "sites": [["Cs", "1a", 0, 0, 0], ["Ca", "1b", 0.5, 0.5, 0.5], ["Cl", "3c", 0, 0.5, 0.5]], "relaxed_in": "r²SCAN-L", "starting_structure": "the ideal cubic perovskite, at the Materials Project's calculated volume", "before_relaxation": {"space_group": "Pm-3m", "cell": {"a": 5.418}, "sites": [["Cs", "1a", 0, 0, 0], ["Ca", "1b", 0.5, 0.5, 0.5], ["Cl", "3c", 0, 0.5, 0.5]]}}, "notes_on_the_results": {"notes": ["Relaxed CsCaCl₃: space group Pm-3m, 5 atoms in the primitive cell, 31.11 Å³ per atom, 2.98 g/cm³", "Neighbours: Cs has 12 Cl at 3.80 Å [CsCl₁₂ cuboctahedron]. Ca has 6 Cl at 2.69 Å [CaCl₆ octahedron]. Cl has 2 Ca at 2.69 Å (180° apart) and 4 Cs at 3.80 Å.", "Formation energy: −2.540 eV per atom, from bcc Cs (space group Im-3m), fcc Ca (space group Fm-3m) and Cl₂ molecules.", "Magnetism: no moments survive from a start with parallel spins.", "Band gap (r²SCAN-L): 5.85 eV, indirect, from R to Γ. The least direct gap is 6.07 eV, at Γ."]}, "run_times": {"this_calculation": ["The learned potential PET-MAD, first guess at the structure, which DFT may not use (5 atoms): 10 s on 4 vCPUs (AMD EPYC).", "VASP, r²SCAN-L single point, 2 runs (5 atoms): 63 s (32 k-points, spin-polarised, light settings) and 66 s (128 k-points) on 4 vCPUs (AMD EPYC).", "The learned potential PET-OMat, finite-difference Hessian to precondition DFT's relaxation (5 atoms): 13 s on 4 vCPUs (AMD EPYC).", "VASP, r²SCAN-L relaxation (5 atoms, 32 k-points, 3 steps): 1.9 min on 4 vCPUs (AMD EPYC).", "VASP, r²SCAN-L single point with band energies (5 atoms, 54 k-points, bands at 46 k-points): 1.8 min on 4 vCPUs (AMD EPYC).", "Together these used 25 vCPU-minutes."]}}